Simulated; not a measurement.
{"material": "amorphous Hf₆₀Al₂₀Zr₂₀ oxide", "nominal_atomic_percent": {"Al": 6.9, "Hf": 20.69, "O": 65.52, "Zr": 6.9}, "how_its_cells_were_made": "The learned potential PET-MAD-S 1.6 cooled 6 melts of about 101 atoms (starting temperature 4000 to 4300 K) at 89 to 280 K/ps, with its pressure corrected to DFT's, to 45% of their starting temperature, and then to 300 K in a few ps. VASP, in r²SCAN+rVV10 without spin, then relaxed each glass's atoms and volume at 0 K. Springs kept the hot anions from pairing. So fast a quench leaves more disorder than a real glass has, and the composition may really crystallise or unmix.", "cells": 6, "density": {"method": "The volume that VASP's r²SCAN+rVV10 gave after the learned potential's quench.", "known_error": "It was 4% from the measured density (root mean square) in 45 oxide glasses and dense films.", "g_per_cm3": 7.82}, "thermal_conductivity": {"method": "Calculated by the harmonic theory of Allen and Feldman, in r²SCAN+rVV10 without spin, by our plane-wave PAW DFT code. That relaxed each cell's atoms again at its volume, to 0.003 eV/Å, and found its force constants by perturbation theory, at 500 eV and Γ. They were interpolated to 4×4×4 wavevectors, with the long-ranged forces of the Born charges. A mode's diffusivity sums its couplings to the others by the heat flux, and we gave that sum's delta function a Gaussian's standard deviation of 1.2 meV, which is four spacings of the lower half of the modes. The modes have Bose–Einstein statistics, and the structure is frozen at every temperature. Anharmonicity, the long free paths of sound waves, any electrons' heat and a film's interfaces are left out.", "known_error": "It usually reads low, and it failed its check on films. For about 55 bulk oxide glasses at room temperature, it gave a median 0.8 of the measured value, and 0.65 to 1.1 for eight in ten. About a quarter of those were measured as diffusivities, which we multiplied by our own heat capacities. For 19 oxide and nitride films the median was 0.8 too, but that range was 0.5 to 1.6, and it predicted the changes between one laboratory's films no better than assuming none. In–Zn and In–Ga–Zn oxides read 0.45 to 0.75, and no oxide of Hf or Zr could be checked. Other temperatures are nearly unchecked, and the cold values can be much lower still, as Si₃N₄'s was at 100 K.", "numerical_tests": "In tests on three to fourteen oxide cells each, other k-points, a higher cutoff or HSE06 moved the value at 300 K by under 2%. Twice the atoms moved Al₂O₃'s by 2%, and SiO₂'s by −1 ± 8%. VASP's force constants, with our own sum, agreed within 3% in two cells.", "cautions": ["Some of these results are doubtful; see the notes after them."], "at_300_k_w_per_m_k": 0.907, "its_standard_error_over_the_cells": 0.01, "by_cell_at_300_k_w_per_m_k": {"1": 0.894, "2": 0.916, "3": 0.935, "4": 0.861, "5": 0.907, "6": 0.928}, "thermal_diffusivity_at_300_k_mm2_per_s": 0.35, "by_temperature_w_per_m_k": {"100 K": 0.416, "150 K": 0.594, "200 K": 0.732, "250 K": 0.833, "300 K": 0.907, "400 K": 1.0, "500 K": 1.05, "600 K": 1.08}, "notes_on_the_results": {"cautions": ["In cell 4, some interpolated modes away from Γ are imaginary, and are left out."]}}, "minimum_thermal_conductivity": {"method": "Cahill and Pohl's formula, for comparison, with the speeds of sound from Voigt's averages of VASP's r²SCAN+rVV10 elastic constants. For those a learned potential proposed how the ions follow a strain.", "known_error": "For about 75 oxides and nitrides, the value at 300 K was a median 1.0 times the measured one, and 0.7 to 1.6 for eight in ten. Such cells' Young's moduli average about a fifth under the measured ones, so the speeds are probably a tenth low.", "longitudinal_and_transverse_speeds_km_per_s": [5.35, 2.73], "at_300_k_w_per_m_k": 1.0, "at_high_temperature_w_per_m_k": 1.2}, "thermodynamics": {"method": "Our harmonic sums over the same r²SCAN+rVV10 modes of our DFT code, at constant volume.", "known_error": "They weren't checked against measurements. They leave out anharmonicity, expansion, the glass transition and the configurational entropy.", "heat_capacity_j_per_g_k": {"100 K": 0.129, "150 K": 0.199, "200 K": 0.256, "250 K": 0.299, "300 K": 0.331, "400 K": 0.373, "500 K": 0.397, "600 K": 0.411}, "vibrational_entropy_at_300_k_j_per_k_and_mole_of_atoms": 18.7, "zero_point_energy_mev_per_atom": 71.9}, "vibrations": {"method": "Our sums over the same harmonic r²SCAN+rVV10 modes and Allen–Feldman diffusivities of our DFT code, with the cells pooled. A participation ratio is 1 where all atoms share a mode's energy equally.", "known_error": "They weren't checked against measurements. In four cells of various glasses, VASP's wavenumbers agreed within about 5 cm⁻¹ (root mean square). So small a cell describes the lowest band poorly, and overstates a localised mode's participation ratio.", "columns": ["per cent of the modes", "their mean diffusivity in mm²/s", "per cent of the conductivity at 300 K", "their mean participation ratio at Γ", "per cent of the infrared intensity at Γ, by the Born charges of every cell"], "by_wavenumber_per_cm": {"0 to 50": [1.4, 0.963, 5.1, 0.14, 0.1], "50 to 100": [6.8, 0.494, 12.8, 0.2, 0.9], "100 to 150": [9.0, 0.398, 13.5, 0.23, 1.4], "150 to 200": [8.0, 0.361, 10.6, 0.32, 3.6], "200 to 250": [7.7, 0.309, 8.4, 0.38, 6.9], "250 to 300": [7.3, 0.312, 7.6, 0.39, 10.8], "300 to 350": [7.1, 0.32, 7.2, 0.38, 10.9], "350 to 400": [7.2, 0.325, 6.9, 0.38, 12.0], "400 to 450": [7.1, 0.327, 6.4, 0.38, 11.6], "450 to 500": [7.1, 0.321, 5.8, 0.36, 11.4], "500 to 550": [6.6, 0.295, 4.6, 0.35, 8.8], "550 to 600": [5.9, 0.278, 3.5, 0.32, 6.5], "600 to 650": [4.5, 0.292, 2.5, 0.29, 4.0], "650 to 700": [4.1, 0.285, 2.0, 0.29, 3.1], "700 to 750": [3.9, 0.268, 1.6, 0.27, 2.5], "750 to 800": [3.0, 0.197, 0.8, 0.18, 2.2], "800 to 850": [2.1, 0.134, 0.3, 0.1, 1.6], "850 to 900": [0.7, 0.082, 0.1, 0.05, 0.7], "900 to 950": [0.4, 0.082, 0.0, 0.04, 0.6], "950 to 1000": [0.1, 0.012, 0.0, 0.02, 0.1]}}, "dielectric_response": {"method": "Perturbation theory in r²SCAN+rVV10 by our DFT code, on a shifted 2×2×2 mesh, with the ions' part from the harmonic modes at Γ. One soft mode can dominate that part in a cell, so these are medians over every cell.", "known_error": "These weren't themselves checked against measurements. In 356 oxide cells both constants were a median 2% above those of a method in VASP, whose static constant erred by about 25% against measured oxides. That one was 1.6 to 1.8 times too high for five of nine films with much La or Zr, and only 0.4 to 0.6 of the four highest measured constants, those of Nb₂O₅, SrTa₂O₆, LaLuO₃ and a bismuth borate.", "electronic_dielectric_constant": 4.31, "static_dielectric_constant": 21.5, "mean_born_charges_e": {"Al": 3.05, "Hf": 4.97, "O": -2.43, "Zr": 5.07}}, "notes_on_the_results": {"remarks": ["1 of the 6 melts showed Bragg peaks at first, and ended amorphous only when cooled again, faster."]}, "run_times": ["r²SCAN+rVV10 relaxation, perturbation theory with a field and Allen–Feldman sums in our DFT code, 6 runs (99 to 104 atoms): 616 to 765 s each on 16 vCPUs (AMD EPYC)."]}